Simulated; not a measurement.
{"fragment": "Br", "formula": "Br", "covered_by": "Cl*, 6 in the cell, or 3.9 a nm²", "face": "TaSi₂(10-12)", "about": "Part of a network of reactions for the thermal atomic layer deposition of TaSi2 on itself. The slab was cut from the crystal at rev-vdW-DF2's lattice (a = 4.800, c = 6.586 Å), and is 7.6 Å thick, with its lowest 52% of atoms held and Si outermost. In rev-vdW-DF2 it had the lowest surface energy of 24 endings of 6 low-index faces that aren't polar, each in its smallest cell, at chemical potentials midway between those of the film's equilibria with its two neighbouring solids. In rev-vdW-DF2's tests of this slab with Cl, CO and an adatom, a finer k-mesh than the energies' moved an energy of adsorption by up to 0.009 eV (0.6%), a wider cell (where the site was the same) by 0.01 eV (0.7%), and more held layers by 0.06 eV (3.8%), where the percentages are of those energies' mean size.", "method": "Plane-wave PAW DFT in our DFT code. rev-vdW-DF2 made the structures and vibrations, from starts that learned potentials proposed, and r²SCAN+rVV10, optB88-vdW and RPBE are single points on those structures. optB88-vdW is close kin to rev-vdW-DF2, so their agreement shows little. RPBE has no dispersion, so it binds large fragments too weakly, to the slab and to each other. A star marks what is adsorbed. Energies are electronic, with no zero-point energy unless they say so. PET-MAD ran with D3 dispersion. The slab is Ta27Si60, with its lowest 45 atoms held, in a cell of 1.53 nm² by 22.5 Å, with a dipole correction. Its k-mesh is 2×2 shifted for structures and 3×3 shifted for energies, which are extrapolated from a Gaussian smearing of 0.2 eV. Each energy had a search for lower electronic states. rev-vdW-DF2's also tested for a magnet, and the other methods have spin only where it found one. In a bond or a structure the slab's atoms are marked (s) and the layer's (l), and z is from the slab's highest atom under the layer alone. Atoms count as bonded within 1.22 times the sum of their covalent radii plus 0.1 Å, and hollows of different stacking aren't told apart. Wavenumbers are with the slab held still, so by the reduced mass the stretch of a bond to one of its atoms is too low, by up to about half where that atom is much the lighter. The layer is held still too, so the stretch of a heavy atom's bond to one of its light atoms can be several times too low. The layer's copies are spectators, and whatever the equation names is added to them. Every structure has that same count, which stay whole on the slab but are arranged anew, and its energy is taken against the layer alone, as its own search arranged it, which needn't be the lowest way. What is added can squeeze the spectators into the rest of a small cell, which can cost more than on a wide face at this coverage. Only a metal atom that is added, bare or in a complex, may bond to spectators, and not if one of its ligands is their like. Any other bond to one counts as another species, and so as another step. Whether such a layer would form, or last at a process's temperature, isn't tested here.", "the_layer_alone_in_rev-vdW-DF2": {"copies_by_their_bonds": {"Cl to 1 Si and 1 Ta": 5, "Cl to 1 Si": 1}}, "known_errors": ["Against 9 binding energies of H, O and small molecules on Ru, Rh and Ir, derived from measurements, the mean absolute error was 0.33 eV (29% of the mean size) in rev-vdW-DF2, 0.49 (43%) in r²SCAN+rVV10, 0.33 (29%) in optB88-vdW and 0.29 (25%) in RPBE. In rev-vdW-DF2, all of them were too strong. RPBE's error is mostly that of NH₃ and two alkanes, which it binds too weakly or not at all. In rev-vdW-DF2, 7 differences between them of over 0.2 eV (0.61 on average) were 25% off, and 100% had the right sign. So rev-vdW-DF2 missed our pass mark (0.2 eV and 25%, with differences under 50% off and 85% right in sign). Trends between faces are barely tested. No measured case had a halogen, a precursor or a large ligand, or was on Mo or a compound.", "That check is of clean faces. Among spectators only two values were checked, water's binding among O on Ru and CO's barrier to burning among O on Rh (with 0.44 of a layer, against the measured 0.5), and the mean absolute error was 0.18 eV (20% of the mean size) in rev-vdW-DF2, 0.33 (37%) in r²SCAN+rVV10, 0.18 (21%) in optB88-vdW and 0.27 (30%) in RPBE. These are too few for a pass.", "A lower arrangement may exist. A fragment that is no step's reactant has seldom had such a start.", "Of 161 random states and tops on covered faces, a search twice as long from another seed found one lower by over 0.1 eV for 29 (18%), by 1.12 eV at most, and only a higher one for 25. It found one for 1 of the 2 that had none.", "In 14 random cases with no spin in the narrower cells, VASP's r²SCAN+rVV10 gave the saddles' heights over their two ends within 0.008 eV of this program's on average (1.0% of their mean size), and 0.04 eV at worst."], "search": "The learned potential PET-MAD relaxed 62 starts, and then 32 changes to the lowest. Another learned potential relaxed the lowest again. DFT relaxed 4 of the proposed structures.", "reaction": "Br(g) → Br*", "its_energy_eV": {"covered": {"rev-vdW-DF2": -3.11, "r²SCAN+rVV10": -3.23, "optB88-vdW": -3.06, "RPBE": -2.49, "range": "0.74 eV, 25% of their mean size (0.17 eV without RPBE)", "signs": "agree"}, "clean": {"rev-vdW-DF2": -3.16, "r²SCAN+rVV10": -3.28, "optB88-vdW": -3.12, "RPBE": -2.62}}, "rise_from_the_clean_face_eV": {"rev-vdW-DF2": 0.06, "r²SCAN+rVV10": 0.05, "optB88-vdW": 0.05, "RPBE": 0.14, "range": "0.09 eV, of values near zero (0.01 eV without RPBE)", "signs": "agree"}, "in_rev-vdW-DF2": {"bonded": "Br to 1 Si and 1 Ta", "bonded_on_the_clean_face": "Br to 1 Si and 1 Ta", "bonds_to_the_slab_Å": {"Br1–Si(s)": [2.38], "Br1–Ta(s)": [2.83]}, "bader_charge_e": -0.56, "work_function_eV": {"the_layer_alone": 4.86, "with_it": 4.78}, "wavenumbers_cm-1": "78 86 158", "to_the_nearest_spectators_Å": ["Br1–Cl(l) 3.59", "Br1–Cl(l) 4.51", "Br1–Cl(l) 4.65"], "structure_Å": "Br1 0.00 0.00 1.20; Ta(s) 0.06 -1.30 -1.31; Si(s) 0.93 1.27 -0.59; Cl(l) 3.43 -1.04 1.42; Cl(l) -1.02 4.31 2.06; Cl(l) 0.26 -4.64 1.42"}, "run_times": ["a search for a fragment's layers with the learned potential PET-MAD (108 atoms): 3,490 s on 16 vCPUs (AMD EPYC).", "anneals by molecular dynamics, and relaxations with a learned potential, and not DFT (93 atoms): 121 s on one shared H100.", "relaxations with a learned potential, and not DFT, 2 runs (93 to 94 atoms): 1 to 2 s each on one shared H100.", "rev-vdW-DF2 relaxation of a slab in our DFT code, 9 runs (93 to 94 atoms): 97 to 357 s each on 16 vCPUs (AMD EPYC, Intel Xeon).", "rev-vdW-DF2 single point on a slab in our DFT code, with a search for lower electronic states, 5 runs (93 to 94 atoms): 31 to 838 s each on 16 vCPUs (AMD EPYC, Intel Xeon).", "a search for a fragment's poses with the learned potential PET-MAD (88 atoms): 83 s on 16 vCPUs (AMD EPYC).", "a search for a fragment's poses among spectators with the learned potential PET-MAD (94 atoms): 193 s on 16 vCPUs (Intel Xeon).", "r²SCAN+rVV10 single point on a slab in our DFT code, with a search for lower electronic states, 2 runs (93 to 94 atoms): 167 to 264 s each on 16 vCPUs (AMD EPYC).", "optB88-vdW single point on a slab in our DFT code, with a search for lower electronic states, 2 runs (93 to 94 atoms): 135 to 171 s each on 16 vCPUs (AMD EPYC, Intel Xeon).", "RPBE single point on a slab in our DFT code, with a search for lower electronic states, 2 runs (93 to 94 atoms): 41 to 93 s each on 16 vCPUs (AMD EPYC).", "rev-vdW-DF2 force constants of an adsorbate by finite differences in our DFT code (94 atoms): 229 s on 16 vCPUs (Intel Xeon)."]}